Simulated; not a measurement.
{"formula": "Hf8FeZn2", "space_group": "C2/m", "property": "magnetic ground state among collinear orders", "method": {"name": "r²SCAN", "program": "dft", "known_error": "On metals of V to Ni other than oxides and halides in our tests, it told rightly whether a magnet has a net moment or is an antiferromagnet in 82 of 96, made strong magnets' net moments 14% too large on average, and gave moments to 13 of 22 that have no magnetic order. Its competing phases and elements may have used any of our builds. Put on one zero, their energies agreed within 0.13 meV per atom in nine of ten, but about one magnetic run in fifty ended in another state."}, "notes": ["The moments are spins alone, and a site's is that within a sphere whose radius is about 0.4 of its atom's shortest bond.", "A label such as Hf1 counts that element's sites, in the structure's order.", "The values with spin–orbit coupling rest on a further run, with no atom moved and the spins started along c. All the others leave it out.", "The polarisation is averaged over about 0.1 eV.", "Moments that are too large can reverse the polarisation's sign, as they do in iron.", "r²SCAN puts the magnetic metals Cr, Fe and Co too low in energy beside many of their compounds, so one that has been made can seem unstable, most of all where that element is among its competing phases.", "In our tests r²SCAN made most magnetic metals' net moments too large, a few by over half. A weak moment can be several times too large, and even a large one may not be real."], "caution": "Some of these results are doubtful; see the notes after them.", "structure": {"cell": {"a": 15.729, "b": 4.638, "c": 5.913, "beta": 93.67}, "sites": [["Hf", "4i", 0.0894, 0, 0.4295], ["Hf", "4i", 0.166, 0, 0.9121], ["Hf", "4i", 0.2925, 0, 0.4024], ["Hf", "4i", 0.4698, 0, 0.2471], ["Fe", "2a", 0, 0, 0], ["Zn", "4i", 0.3474, 0, 0.8496]], "relaxed_in": "r²SCAN", "starting_structure": "a calculated one from the Alexandria database"}, "values": {"magnetic_order": "ferromagnetic", "kind_of_order_is_decided_in_this_method": false, "net_moment_μB_per_formula_unit": 0.59, "magnetisation_T": 0.032, "site_moments_μB": {"Hf1": -0.07, "Hf2": -0.09, "Hf4": -0.08, "Fe": 1.6}, "spin_polarisation_at_fermi_level_percent": 17, "with_spin_orbit": {"sizes_of_spin_moments_μB": {"Fe": 1.62}, "net_spin_moment_μB_per_formula_unit": 0.67}, "without_it_on_the_same_k_points": {"sizes_of_spin_moments_μB": {"Fe": 1.62}, "net_spin_moment_μB_per_formula_unit": 0.67}, "list_of_orders": [{"order": "parallel spins", "energy_meV_per_magnetic_atom": 0}, {"order": "spins opposed in none of the Fe–Fe pairs at 4.64 Å, none at 5.91 Å and half at 8.20 Å", "energy_meV_per_magnetic_atom": 1.3}, {"order": "spins opposed in none of the Fe–Fe pairs at 4.64 Å, none at 5.91 Å and all at 8.20 Å", "energy_meV_per_magnetic_atom": 1.7}, {"order": "spins opposed in none of the Fe–Fe pairs at 4.64 Å, all at 5.91 Å and none at 8.20 Å", "energy_meV_per_magnetic_atom": 18.8}, {"order": "spins opposed in all of the Fe–Fe pairs at 4.64 Å, all at 5.91 Å and half at 8.20 Å", "energy_meV_per_magnetic_atom": 27}]}, "ground_state": {"method": "r²SCAN", "program": "dft", "energy_above_hull_meV_per_atom": 79}, "notes_on_the_results": {"notes": ["By their coarse meshes of k-points, the list's energies can be several meV off.", "The magnetic order is undecided, since the lowest states are too close to rank with confidence. One of them has opposed spins and no net moment, and the values are for another.", "This is the lowest state found from 12 collinear starts. The list's distances and energies, per Fe, are from rougher runs with fewer k-points, on the structure relaxed from parallel spins. With the full k-points, and relaxed only where that promised a gain, the best other state of short period (spins opposed in none of the pairs at 4.64 Å, none at 5.91 Å and all at 8.20 Å) lies 3.6 meV per Fe higher. An order that turns over less often, as with two layers up and two down, or unevenly, as with one spin in four, lies closer to parallel spins, at +2.7 meV per Fe with the full k-points, but isn't counted as the best other state. The list leaves out further states, from +30 up."]}}